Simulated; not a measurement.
{"title": "On fluorinated anatase TiO₂(101), with 10.3 F per nm², one Ti atom takes 3 I in exchange for the surface's halide", "sort": "ligand exchange", "process": "A model of a step in thermal atomic layer etching. Materials and reagents are varied systematically, so this pair needn't be a known or workable etch.", "surface": "fluorinated anatase TiO₂(101), with 10.3 F per nm². The reacting atom is one of the top Ti atoms, chosen for its bonds to F. It starts with 4 O and 2 F as neighbours, of which 1 F is terminal.", "notation": "Each energy is that of its equation's right side less the left, so it's negative where energy is released. What isn't in square brackets is a gas.", "series": [{"series": "On fluorides and fluorinated surfaces, a metal atom takes 3 I in exchange for the surface's halide", "what_changes": "the surface", "here": "fluorinated anatase TiO₂(101), with 10.3 F per nm²"}, {"series": "On fluorinated anatase TiO₂(101), with 10.3 F per nm², one Ti atom takes 3 of an anionic ligand in exchange for the surface's halide", "what_changes": "the ligand", "here": "I"}, {"series": "On fluorinated anatase TiO₂(101), with 10.3 F per nm², one Ti atom takes one I after another", "what_changes": "their number", "here": 3}], "method": {"slab": "The slab was cut from the bulk crystal, with 4 corrugated layers, of which the lowest is held. Some of the top layer's O were each exchanged for two F, at places that were sought with the learned potential PET-MAD and ranked in r²SCAN+rVV10. Its back has the same ending, which is held too. For this record DFT relaxed all but the 42 held atoms of the slab's 156 (Ti₄₈O₈₄F₂₄), in a periodic cell of 11.33 by 10.25 Å at 90° (1.16 nm²) that is 35 Å high.", "dft": "Plane-wave PAW DFT in our DFT code, with a cutoff of 570 eV (around which the plane waves fade out), a 2×2 mesh of k-points shifted from Γ by 0.5 and 0.5 of a step, Gaussian smearing of 0.02 eV and a dipole correction. Each gas is one molecule in a box, at the same cutoff. Structures were converged on r²SCAN+rVV10's own forces, to 0.03 eV/Å unless a doubt says otherwise, by our optimiser, in which a learned potential only chooses the next point. Each energy is then a single point with a search for lower electronic states, magnetic ones included. The values in HSE06-D3(BJ), rev-vdW-DF2, RPBE and ωB97M-V are such single points on r²SCAN+rVV10's structures, and not those methods' own minima or saddles. RPBE has no dispersion term, so can put a state that dispersion binds, as it does a large adsorbed molecule, far too high.", "search": "Each changed surface was searched with the potential PET-MAD-S 1.6, learned from r²SCAN without spin, with D3(BJ) added, in 432 to 576 relaxations from random starts, short hot dynamics, ligands placed anew and hops of anions. Only forms in which every ligand is whole and bonded to the reacting atom, and no other metal atom has moved by over 1.6 Å, were counted. Those counts include a deeper search, from new starts and with more moves of anions, for the surface with 2 I on its Ti atom and 2 F fewer and the surface without its Ti atom and 4 F. The vacancy was also searched without the limit on moves, which found nothing over 0.1 eV below the given form. More starts were then made from these states' forms and their relatives' (with other ligands, or more or fewer, on this slab or a like one), and most were first relaxed and ranked with a second learned potential. Such a start led DFT to the given form of [the surface without its Ti atom and 4 F]. This record's counts and times leave out that ranking, and the starts that weren't kept. Molecules' shapes and spins were searched with the learned potential OrbMol-v2. DFT relaxed the lowest one or few of each, and its own lowest is given. A lower form may exist."}, "known_errors": ["This sort missed our check against the temperatures at which chlorosilanes and TiCl₄ begin to etch fluoride powders, which tests only an order. Over 17 cases, the energy of an atom's whole removal from one flat face in r²SCAN+rVV10 put 28 of 38 like pairs (74%) in the measured order, where the mark was 75% and chance gives 50%. Those cases rest on seven slabs, and no other ligand or sort of surface was tested.", "A search with twice the effort and another seed led DFT to a form of one of the changed surfaces over 0.1 eV lower in 11 of 46 repeated cases (by up to 1.33 eV). Those repeats were made without any deeper search. On halides, slabs with 1.5 to 2.1 times the atoms changed 12 cases' energies by 0.076 eV on average (2.1% of their mean size), and by at most 0.22. VASP, on the same structures and where it found the same total moments, changed 26 cases' energies by 0.035 eV on average (1.3% of their mean size), and by at most 0.18. A finer k-mesh changed 24 cases' energies by 0.007 eV on average (0.2% of their mean size), and by at most 0.08.", "With two or more ligands on the atom, one search alone can miss a far lower form. ", "Molecules and crystals passed our check of the changes between like cases, against measured or tabulated enthalpies, which include the vibrations that these energies lack. r²SCAN+rVV10's mean errors, with their shares of the enthalpies' mean size, were 0.17 eV (5%) for 19 sublimations of halides, 0.10 eV (9%) for 13 gaseous dimers and adducts, 0.31 eV (33%) for 9 gas reactions that each exchange two to four F for Cl (half of it from InF₃ alone) and 0.33 eV (35%) for 4 reactions that form gaseous acetylacetonates. In the first two groups its values mostly lie above the enthalpies. On r²SCAN+rVV10's structures the four shares were 4, 8, 50 and 52% in HSE06-D3(BJ); 11, 10, 39 and 46% in rev-vdW-DF2; 43, 42, 41 and 53% in RPBE; 4, 5, 35 and 24% in ωB97M-V.", "Energies are electronic ones, extrapolated to no smearing, with no zero-point, thermal or entropy terms and no spin–orbit coupling. They hold for this slab and coverage, and the slab's size wasn't varied for this case.", "These are differences between minima. No barrier was calculated, nor any decomposition of the ligands, and each gas is the one written molecule, though some would condense or form larger ones."], "values": [{"quantity": "energy for the atom to leave as its plain halide", "definition": "[the starting surface] → [the surface without its Ti atom and 4 F] + TiF₄", "eV": {"r²SCAN+rVV10": 3.5, "HSE06-D3(BJ)": 3.53, "rev-vdW-DF2": 2.78, "RPBE": 1.11, "ωB97M-V": 3.47}, "agreement": "The 4 methods with dispersion agree on the sign, and span 0.75 eV, or 21% of r²SCAN+rVV10's value. RPBE, without dispersion, has the same sign as r²SCAN+rVV10."}, {"quantity": "energy of the whole removal from this site", "definition": "[the starting surface] + 3 HI → [the surface without its Ti atom and 4 F] + TiFI₃ + 3 HF", "eV": {"r²SCAN+rVV10": 4.42, "HSE06-D3(BJ)": 4.19, "rev-vdW-DF2": 3.74, "RPBE": 2.12, "ωB97M-V": 4.64}, "agreement": "The 4 methods with dispersion agree on the sign, and span 0.90 eV, or 20% of r²SCAN+rVV10's value. RPBE, without dispersion, has the same sign as r²SCAN+rVV10."}, {"quantity": "energy of the whole removal from this site by that reagent", "definition": "[the starting surface] + 3 SiI₄ → [the surface without its Ti atom and 4 F] + TiFI₃ + 3 SiFI₃", "eV": {"r²SCAN+rVV10": 2.7, "HSE06-D3(BJ)": 3.07, "rev-vdW-DF2": 2.24, "RPBE": 0.67, "ωB97M-V": 2.91}, "agreement": "The 4 methods with dispersion agree on the sign, and span 0.83 eV, or 31% of r²SCAN+rVV10's value. RPBE, without dispersion, has the same sign as r²SCAN+rVV10."}], "notes": ["In 144 relaxations, from the site as it was prepared, the potential found no minimum for the Ti atom with 3 I on it, or for a state on the way to it. Most often a ligand broke up or bonded to another atom than a metal's. So the values that need it aren't given.", "In the search for the surface with 2 I on its Ti atom and 2 F fewer, the learned potential met a form 0.59 eV below its own lowest, in which a ligand was no longer bonded to the reacting atom, and which DFT didn't calculate. That form was passed over, so the state may be metastable.", "Around the vacancy, 1 of the surface's own O has changed site. That state's energy includes this, on which the methods can differ much."], "states": {"about": "All of these are r²SCAN+rVV10's, unless a key names another method. An atom's number is its place in the cell, and a bonded neighbour is any atom within about 1.3 times the sum of the covalent radii. A slab's gap and edges are those of the whole thin slab at its k-points, surface states and underside included, so they aren't the material's own. Those points omit Γ, so they can overstate even the slab's gap, and serve only to compare states. Where a molecule has no bound empty level, its LUMO is a state of its box. The dipole is the whole cell's, and is positive where its positive end is on top. Numbers differ from state to state. Positions are those of the reacting atom, its ligands and their bonded neighbours, or of the atoms around a vacancy, with the vacuum along +z.", "each": [{"state": "the starting surface", "formula": "Ti₄₈O₈₄F₂₄", "bonded_neighbours_Å": {"Ti144": "F156 1.75, F150 1.99, O138 1.93, O137 1.93, O131 1.97, O118 2.07"}, "bonds_that_tie_it_to_the_surface_Å": {"Ti144": [1.93, 1.93, 1.97, 1.99, 2.07]}, "bader_charges_e": {"Ti144": 2.42}, "gap_eV": {"r²SCAN+rVV10": 2.98, "HSE06-D3(BJ)": 4.13}, "band_edges_from_the_vacuum_eV": {"r²SCAN+rVV10": {"highest_filled": -9.61, "lowest_empty": -6.63}, "HSE06-D3(BJ)": {"highest_filled": -10.48, "lowest_empty": -6.35}}, "dipole_e_Å": -0.02, "positions_Å": "O118 7.54 7.32 17.61; O131 7.54 4.38 18.50; O137 9.43 5.88 19.04; O138 5.65 5.88 19.03; Ti144 7.54 6.17 19.33; F150 7.54 8.07 19.91; F156 7.54 5.75 21.02"}, {"state": "the surface with 2 I on its Ti atom and 2 F fewer", "formula": "Ti₄₈O₈₄I₂F₂₂", "bonded_neighbours_Å": {"Ti144": "O137 1.93, O138 1.93, O131 1.97, O118 2.19, I155 2.61, I156 2.73"}, "bonds_that_tie_it_to_the_surface_Å": {"Ti144": [1.93, 1.93, 1.97, 2.19]}, "ligands'_bonds_to_metal_atoms_Å": ["I: I155–Ti144 2.61", "I: I156–Ti124 2.81, I156–Ti144 2.73"], "rise_from_its_starting_place_Å": 0.16, "bader_charges_e": {"Ti144": 2.12, "I155": -0.3, "I156": -0.4, "sum over the ligands": -0.71}, "gap_eV": {"r²SCAN+rVV10": 1.06, "HSE06-D3(BJ)": 1.73}, "dipole_e_Å": 0.23}, {"state": "HI", "formula": "HI", "bonded_neighbours_Å": {"H1": "I2 1.61"}, "bader_charges_e": {"H1": -0.06, "I2": 0.06}}, {"state": "HF", "formula": "HF", "bonded_neighbours_Å": {"H1": "F2 0.92"}, "bader_charges_e": {"H1": 0.72, "F2": -0.72}}, {"state": "the surface without its Ti atom and 4 F", "formula": "Ti₄₇O₈₄F₂₀", "other_starts_relaxed_by_dft_lie_higher_by_eV": [0.09, 0.11, 0.27], "bonded_neighbours_Å": {"F151": "Ti123 1.98, Ti141 2.00", "O138": "Ti121 1.79, Ti140 1.85", "O118": "Ti124 1.79, Ti108 1.86", "O131": "Ti123 1.77, Ti121 1.84", "Ti123": "O131 1.77, O111 1.88, O115 1.97, O130 2.08, F151 1.98, F147 1.98", "Ti124": "O114 1.78, O118 1.79, O129 1.93, O127 1.93, O135 2.14", "Ti140": "O120 1.80, O137 1.84, O138 1.85, O134 1.94, O128 2.07", "Ti141": "F148 1.76, F151 2.00, F144 2.04, O134 1.86, O130 1.89, O117 2.06"}, "gap_eV": {"r²SCAN+rVV10": 2.94, "HSE06-D3(BJ)": 4.1}, "dipole_e_Å": 0.5, "positions_Å": "O118 18.85 7.41 17.59; Ti123 9.31 3.95 18.30; Ti124 18.87 9.12 18.12; O131 7.54 3.99 18.49; O138 16.89 5.73 19.19; Ti140 15.12 6.24 19.05; Ti141 11.41 6.06 19.31; F151 9.44 5.80 19.01"}, {"state": "TiFI₃", "formula": "TiI₃F", "bonded_neighbours_Å": {"Ti1": "F2 1.74, I5 2.55, I3 2.55, I4 2.55"}, "bader_charges_e": {"Ti1": 1.87, "F2": -0.6, "I3": -0.42, "I4": -0.42, "I5": -0.42}, "homo_lumo_gap_eV": {"r²SCAN+rVV10": 2.69, "HSE06-D3(BJ)": 3.41}, "positions_Å": "Ti1 8.29 7.88 7.95; F2 8.03 6.33 8.70; I3 8.27 9.68 9.75; I4 6.43 8.31 6.27; I5 10.55 7.86 6.77"}, {"state": "TiF₄", "formula": "TiF₄", "bonded_neighbours_Å": {"Ti1": "F4 1.75, F5 1.75, F3 1.75, F2 1.75"}, "bader_charges_e": {"Ti1": 2.42, "F5": -0.61}}, {"state": "SiI₄", "formula": "SiI₄", "bonded_neighbours_Å": {"Si1": "I5 2.44, I3 2.44, I2 2.44, I4 2.44"}, "bader_charges_e": {"Si1": 2.04, "I5": -0.51}}, {"state": "SiFI₃", "formula": "SiI₃F", "bonded_neighbours_Å": {"Si1": "F2 1.58, I5 2.42, I3 2.42, I4 2.42"}, "bader_charges_e": {"Si1": 2.5, "F2": -0.87, "I5": -0.54}}]}, "run_times": ["r²SCAN+rVV10 relaxation in our DFT code, with the learned potential PET-MAD choosing the steps, 10 runs (151 to 156 atoms): 128 to 1,436 s each on 16 vCPUs (AMD EPYC, AMD EPYC 9755, Intel Xeon).", "r²SCAN+rVV10 single point in our DFT code, with a search for lower electronic states, 10 runs (151 to 156 atoms): 358 to 902 s each on 16 vCPUs (AMD EPYC, AMD EPYC 9755, Intel Xeon).", "search for low forms with the learned potential PET-MAD and D3(BJ), 8 runs (151 to 156 atoms): 1,066 to 5,389 s each on 16 vCPUs (AMD EPYC, Intel Xeon).", "search for low forms with the learned potential PET-MAD and D3(BJ) (156 atoms): 3,564 s on 32 vCPUs (AMD EPYC).", "rev-vdW-DF2 single point in our DFT code, with a search for lower electronic states, 4 runs (151 to 156 atoms): 239 to 744 s each on 16 vCPUs (AMD EPYC 9755, Intel Xeon).", "RPBE single point in our DFT code, with a search for lower electronic states, 4 runs (151 to 156 atoms): 280 to 667 s each on 16 vCPUs (AMD EPYC, AMD EPYC 9755).", "HSE06-D3(BJ) single point in our DFT code, with a search for lower electronic states (156 atoms): 48 s on one H200.", "ωB97M-V single point in our DFT code, with a search for lower electronic states (156 atoms): 125 s on one H200.", "HSE06-D3(BJ) single point in our DFT code, with a search for lower electronic states, 3 runs (151 to 156 atoms): 55 to 59 s each on one H100.", "search for a molecule's low forms with the learned potential OrbMol-v2, 6 runs (2 to 5 atoms): 9 to 16 s each on 8 vCPUs (AMD EPYC, Intel Xeon).", "r²SCAN+rVV10 relaxation of a molecule in our DFT code, with the learned potential OrbMol-v2 choosing the steps, 6 runs (2 to 5 atoms): 12 to 35 s each on 16 vCPUs (AMD EPYC, Intel Xeon).", "r²SCAN+rVV10 single point of a molecule in our DFT code, with a search for lower electronic states, 6 runs (2 to 5 atoms): 32 to 96 s each on 8 vCPUs (AMD EPYC, Intel Xeon).", "rev-vdW-DF2 single point of a molecule in our DFT code, with a search for lower electronic states, 6 runs (2 to 5 atoms): 18 to 46 s each on 8 vCPUs (AMD EPYC, Intel Xeon).", "RPBE single point of a molecule in our DFT code, with a search for lower electronic states, 6 runs (2 to 5 atoms): 9 to 25 s each on 8 vCPUs (AMD EPYC, Intel Xeon).", "HSE06-D3(BJ) single point of a molecule in our DFT code, with a search for lower electronic states, 2 runs (2 atoms): 19 to 23 s each on 8 vCPUs (AMD EPYC).", "ωB97M-V single point of a molecule in our DFT code, with a search for lower electronic states, 2 runs (2 atoms): 66 to 90 s each on 8 vCPUs (AMD EPYC).", "ωB97M-V single point in our DFT code, with a search for lower electronic states, 2 runs (151 atoms): 136 to 137 s each on one H100.", "HSE06-D3(BJ) single point of a molecule in our DFT code, with a search for lower electronic states (5 atoms): 11 s on one H100.", "ωB97M-V single point of a molecule in our DFT code, with a search for lower electronic states (5 atoms): 16 s on one H100.", "HSE06-D3(BJ) single point of a molecule in our DFT code, with a search for lower electronic states, 3 runs (5 atoms): 11 to 17 s each on one H200.", "ωB97M-V single point of a molecule in our DFT code, with a search for lower electronic states, 3 runs (5 atoms): 10 to 20 s each on one H200."]}